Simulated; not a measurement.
{"formula": "Sr3Cu2Sc2O5S2", "space_group": "I4/mmm", "property": "surface energy and band edges", "of": {"face": "(1 0 1)", "terminations": ["ScO, with O at 0.33 Å beneath it as cut", "S, with Cu at 0.20 Å beneath it as cut"]}, "method": {"name": "r²SCAN on a slab, with HSE06 for the band edges that are marked so", "program": "dft", "known_error": "In our tests on ten faces, ionisation energies were on average 0.4 eV off in HSE06 and 0.8 in r²SCAN, and up to 1.1 and 1.7 too low (MgO), and seven faces' affinities 0.3 and 0.4 eV off on average, and up to 0.9 and 1.2; the surface energy is untested."}, "notes": ["The band edges are the crystal's own, and leave out the face's states in the gap, which either side may hold.", "The cut breaks 11.2 Sr–O (2.53 to 3.03 Å), 7.5 Sr–S (3.21 Å), 3.7 Cu–S (2.42 Å), 3.7 Sc–O (2.05 Å) and 1.9 Sc–S (3.19 Å) bonds per nm², besides 3.7 Cu–Cu (2.88 Å) contacts, for the two new faces together.", "The slab's two sides differ, so its energy and stress are their means, and any pair of numbers is in the order of the terminations.", "The slab is bare and stoichiometric. A learned potential (PET-OMat) chose its cut and starting positions, from which r²SCAN relaxed it, with its middle held. A reconstruction may have been missed.", "The remaining notes are on the crystal's structure and ground state.", "r²SCAN puts Cu's and Ag's filled d levels too high, so such a compound's gap is typically 0.8 to 1.5 eV too narrow, and can close."], "values": {"mean_surface_energy_J_per_m2": 0.88, "ionisation_energy_eV": [3.94, 3.45], "electron_affinity_eV": [1.69, 1.19], "ionisation_energy_hse06_eV": [4.52, 4.1], "electron_affinity_hse06_eV": [1.42, 1.0], "empty_surface_states_below_conduction_bottom_eV": 0.4, "mean_tensile_surface_stress_averaged_over_directions_N_per_m": 1.0, "outer_atoms_move_out_from_slab_middle_A": [{"O": 0.04, "Sc": -0.15}, {"S": -0.01}]}, "structure": {"cell": {"a": 4.068, "c": 25.936}, "sites": [["Sr", "2a", 0, 0, 0], ["Sr", "4e", 0, 0, 0.1445], ["Cu", "4d", 0, 0.5, 0.25], ["Sc", "4e", 0, 0, 0.4237], ["O", "2b", 0, 0, 0.5], ["O", "8g", 0, 0.5, 0.0864], ["S", "4e", 0, 0, 0.3009]], "relaxed_in": "r²SCAN", "starting_structure": "a measured one from the Crystallography Open Database", "slab": {"atoms": 70, "thickness_A": 20.1, "surface_cell": {"a": 4.07, "b": 13.28, "gamma": 98.8}}}, "ground_state": {"method": "r²SCAN", "program": "dft", "energy_above_hull_meV_per_atom": 46, "magnetic_order": "none"}, "notes_on_the_results": {"notes": ["Another cut of this face gives 0.95 J/m²."]}, "run_times": {"this_property": ["The learned potential PET-OMat, first guess at the structure, which DFT may not use (14 atoms): 10 s on 4 vCPUs (AMD EPYC).", "The learned potential PET-OMat, screening and relaxations of candidate slabs, 3 runs (at most 128 atoms): from 2.5 min (1 face) to 7.7 min (14 faces) on 16 vCPUs, summing to 13 min.", "r²SCAN relaxation in a fixed cell (28 atoms, 9 k-points, cell with vacuum, 5 steps): 51 s on 4 vCPUs (Intel Xeon Platinum 8375C).", "r²SCAN relaxation in a fixed cell (84 atoms, 4 k-points, cell with vacuum, 7 steps): 7 s on one H100 GPU.", "r²SCAN single point, 4 runs: from 27 s (28 atoms, 32 k-points) to 44 s (28 atoms, 16 k-points, cell with vacuum) on 4 vCPUs, summing to 2.3 min.", "r²SCAN single point (84 atoms, 6 k-points, cell with vacuum): 48 s on 16 vCPUs (AMD EPYC).", "r²SCAN relaxation in a fixed cell, 8 runs (cell with vacuum): from 14 s (56 atoms, 9 k-points, 6 steps) to 8.1 min (140 atoms, 4 k-points, 7 steps) on 16 vCPUs, summing to 20 min.", "r²SCAN single point, 12 runs (cell with vacuum): from 14 s (42 atoms, 10 k-points) to 2.5 min (140 atoms, 6 k-points) on 16 vCPUs, summing to 11 min.", "r²SCAN single point, 5 runs: from 13 s (14 atoms, 70 k-points) to 47 s (42 atoms, 3 k-points, cell with vacuum) on 4 vCPUs, summing to 2.3 min.", "r²SCAN single point with band energies, 5 runs (cell with vacuum): from 76 s (56 atoms, 16 k-points, bands at 28 k-points) to 5.3 min (140 atoms, 6 k-points, bands at 17 k-points) on 16 vCPUs, summing to 12 min.", "r²SCAN single point with band energies (14 atoms, 49 k-points, bands at 1 k-point): 5 s on 4 vCPUs (AMD EPYC).", "HSE06 single point, 6 runs: from 18 s (14 atoms, 49 k-points) to 3.0 min (84 atoms, 2 k-points, cell with vacuum) on 16 vCPUs, summing to 8.8 min.", "Together these used 18 vCPU-hours and 7 s of an H100.", "These runs were for 5 cuts of its faces together."]}}